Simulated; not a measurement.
{"series": "infrared bands: on α-cristobalite SiO₂(101) with 4.9 single silanols per nm²: HfL₄ binds at O–H and loses L as HL", "what_changes": "the ligand L", "about": "These values are gathered from the members' own records, and the series may have further members that aren't given here. A pair of members is compared in the methods that have both. The methods disagree on it if two put it in opposite orders, each by more than any stated margin, and it's otherwise too close to tell if one is within that margin. Signs are counted likewise. A percentage is null where the mean size is within the margin. Agreement between methods doesn't show that they're right.", "quantities": [{"quantity": "the harmonic wavenumber of the mean O–H stretch of hydrogen-bonded OH on A and M, after the step, in cm⁻¹", "methods_and_checks": ["Plane-wave PAW DFT on slabs in VASP 6.6.1, with each method's force constants at its own minimum, for the atoms around the named group alone. In the quantity's name, M stands for an added group's central atom, A for one of the face's own atoms other than C, N, O or a chalcogen, and Hal for a halogen. A mean is over r²SCAN+rVV10's modes of that motion, by our code's assignment, whatever their phase or intensity, so neither it nor a highest mode need be where a member's band peaks. The other methods' modes are matched to those. Anharmonicity, which these values lack, lowers a stretch of H by about 4%, or more if it's hydrogen-bonded. Against 27 measured bands of groups on oxides and nitrides, mostly as powders or films, r²SCAN+rVV10's wavenumbers (with anharmonicity for stretches of H, and otherwise harmonic) are a median 1.5% off, or 27 cm⁻¹, with 11 too high. 25 are within 6%, and the worst is 9% off. Of 24 differences of 20 cm⁻¹ or more between like bands, 19 have the right sign, and their median error is 60%. 2 more measured bands couldn't be matched with a calculated one. 1 hadn't finished, and couldn't turn the verdict. That missed our marks, which were a median of 2.5%, nine in ten within 6%, four signs in five, and differences to 50%."], "members": [{"member": "Br", "note": "Here it's the mean O–H stretch of hydrogen-bonded OH on Hf and Si.", "r²SCAN+rVV10": 3511.0, "rev-vdW-DF2": 3368.0, "PBEsol": 3237.0}, {"member": "Cl", "note": "Here it's the mean O–H stretch of hydrogen-bonded OH on Hf and Si.", "r²SCAN+rVV10": 3537.0, "rev-vdW-DF2": 3392.0, "PBEsol": 3267.0}, {"member": "I", "note": "Here it's the mean O–H stretch of hydrogen-bonded OH on Hf and Si.", "r²SCAN+rVV10": 3491.0, "rev-vdW-DF2": 3341.0, "PBEsol": 3183.0, "HSE06-D3(BJ)": 3607.0}], "agreement": {"margin": 10.0, "all methods": {"on_each_member's_sign": {"agree": 3, "disagree": 0}, "on_each_pair's_order": {"agree": 3, "disagree": 0}}, "rev-vdW-DF2 against r²SCAN+rVV10": {"on_each_member's_sign": {"agree": 3, "disagree": 0}, "on_each_pair's_order": {"agree": 3, "disagree": 0}, "mean_difference": -146.0, "mean_absolute_difference_as_percent_of_the_mean_size": 4.2, "mean_absolute_difference_in_changes_between_members_as_percent_of_their_mean_size": 15.2}, "PBEsol against r²SCAN+rVV10": {"on_each_member's_sign": {"agree": 3, "disagree": 0}, "on_each_pair's_order": {"agree": 3, "disagree": 0}, "mean_difference": -284.0, "mean_absolute_difference_as_percent_of_the_mean_size": 8.1, "mean_absolute_difference_in_changes_between_members_as_percent_of_their_mean_size": 82.6}}}, {"quantity": "the harmonic wavenumber of the highest heavy-atom stretch of O on A and M, after the step, in cm⁻¹", "methods_and_checks": ["Plane-wave PAW DFT on slabs in VASP 6.6.1, with each method's force constants at its own minimum, for the atoms around the named group alone. In the quantity's name, M stands for an added group's central atom, A for one of the face's own atoms other than C, N, O or a chalcogen, and Hal for a halogen. A mean is over r²SCAN+rVV10's modes of that motion, by our code's assignment, whatever their phase or intensity, so neither it nor a highest mode need be where a member's band peaks. The other methods' modes are matched to those. Anharmonicity, which these values lack, lowers a stretch of H by about 4%, or more if it's hydrogen-bonded. Against 27 measured bands of groups on oxides and nitrides, mostly as powders or films, r²SCAN+rVV10's wavenumbers (with anharmonicity for stretches of H, and otherwise harmonic) are a median 1.5% off, or 27 cm⁻¹, with 11 too high. 25 are within 6%, and the worst is 9% off. Of 24 differences of 20 cm⁻¹ or more between like bands, 19 have the right sign, and their median error is 60%. 2 more measured bands couldn't be matched with a calculated one. 1 hadn't finished, and couldn't turn the verdict. That missed our marks, which were a median of 2.5%, nine in ten within 6%, four signs in five, and differences to 50%."], "members": [{"member": "Br", "note": "Here it's the highest heavy-atom stretch of O on Hf and Si.", "r²SCAN+rVV10": 1025.0, "rev-vdW-DF2": 994.0, "PBEsol": 1005.0}, {"member": "Cl", "note": "Here it's the highest heavy-atom stretch of O on Hf and Si.", "r²SCAN+rVV10": 1031.0, "rev-vdW-DF2": 999.0, "PBEsol": 1010.0}, {"member": "I", "note": "Here it's the highest heavy-atom stretch of O on Hf and Si.", "r²SCAN+rVV10": 1019.0, "rev-vdW-DF2": 989.0, "PBEsol": 997.0, "HSE06-D3(BJ)": 1031.0}, {"member": "OEt (monomer)", "note": "Here it's the highest heavy-atom stretch of O on Hf and Si.", "r²SCAN+rVV10": 1061.0, "rev-vdW-DF2": 1029.0, "PBEsol": 1038.0}, {"member": "OMe (monomer)", "note": "Here it's the highest heavy-atom stretch of O on Hf and Si. Its own record lists a doubt.", "r²SCAN+rVV10": 1044.0, "rev-vdW-DF2": 1012.0, "PBEsol": 1027.0}, {"member": "OiPr (monomer)", "note": "Here it's the highest heavy-atom stretch of O on Hf and Si.", "r²SCAN+rVV10": 1064.0, "rev-vdW-DF2": 1030.0, "PBEsol": 1033.0}], "agreement": {"margin": 10.0, "all methods": {"on_each_member's_sign": {"agree": 6, "disagree": 0}, "on_each_pair's_order": {"agree": 10, "disagree": 0, "too_close_to_tell": 5}}, "rev-vdW-DF2 against r²SCAN+rVV10": {"on_each_member's_sign": {"agree": 6, "disagree": 0}, "on_each_pair's_order": {"agree": 11, "disagree": 0, "too_close_to_tell": 4}, "mean_difference": -31.8, "mean_absolute_difference_as_percent_of_the_mean_size": 3.1, "mean_absolute_difference_in_changes_between_members_as_percent_of_their_mean_size": 6.6}, "PBEsol against r²SCAN+rVV10": {"on_each_member's_sign": {"agree": 6, "disagree": 0}, "on_each_pair's_order": {"agree": 11, "disagree": 0, "too_close_to_tell": 4}, "mean_difference": -22.3, "mean_absolute_difference_as_percent_of_the_mean_size": 2.1, "mean_absolute_difference_in_changes_between_members_as_percent_of_their_mean_size": 23.1}}}, {"quantity": "the harmonic wavenumber of the highest heavy-atom stretch of OH on A and M, after the step, in cm⁻¹", "methods_and_checks": ["Plane-wave PAW DFT on slabs in VASP 6.6.1, with each method's force constants at its own minimum, for the atoms around the named group alone. In the quantity's name, M stands for an added group's central atom, A for one of the face's own atoms other than C, N, O or a chalcogen, and Hal for a halogen. A mean is over r²SCAN+rVV10's modes of that motion, by our code's assignment, whatever their phase or intensity, so neither it nor a highest mode need be where a member's band peaks. The other methods' modes are matched to those. Anharmonicity, which these values lack, lowers a stretch of H by about 4%, or more if it's hydrogen-bonded. Against 27 measured bands of groups on oxides and nitrides, mostly as powders or films, r²SCAN+rVV10's wavenumbers (with anharmonicity for stretches of H, and otherwise harmonic) are a median 1.5% off, or 27 cm⁻¹, with 11 too high. 25 are within 6%, and the worst is 9% off. Of 24 differences of 20 cm⁻¹ or more between like bands, 19 have the right sign, and their median error is 60%. 2 more measured bands couldn't be matched with a calculated one. 1 hadn't finished, and couldn't turn the verdict. That missed our marks, which were a median of 2.5%, nine in ten within 6%, four signs in five, and differences to 50%."], "members": [{"member": "Br", "note": "Here it's the highest heavy-atom stretch of OH on Hf and Si.", "r²SCAN+rVV10": 824.0, "rev-vdW-DF2": 795.0, "PBEsol": 802.0}, {"member": "Cl", "note": "Here it's the highest heavy-atom stretch of OH on Hf and Si.", "r²SCAN+rVV10": 829.0, "rev-vdW-DF2": 799.0, "PBEsol": 807.0}, {"member": "I", "note": "Here it's the highest heavy-atom stretch of OH on Hf and Si.", "r²SCAN+rVV10": 817.0, "rev-vdW-DF2": 788.0, "PBEsol": 796.0, "HSE06-D3(BJ)": 825.0}, {"member": "NEtMe", "note": "Here it's the highest heavy-atom stretch of OH on Hf and Si.", "r²SCAN+rVV10": 876.0, "rev-vdW-DF2": 841.0}, {"member": "NEt₂", "note": "Here it's the highest heavy-atom stretch of OH on Hf and Si.", "r²SCAN+rVV10": 875.0, "rev-vdW-DF2": 844.0}, {"member": "OEt (monomer)", "note": "Here it's the highest heavy-atom stretch of OH on Hf and Si.", "r²SCAN+rVV10": 886.0, "rev-vdW-DF2": 853.0, "PBEsol": 869.0}, {"member": "OMe (monomer)", "note": "Here it's the highest heavy-atom stretch of OH on Hf and Si. Its own record lists a doubt.", "r²SCAN+rVV10": 853.0, "rev-vdW-DF2": 822.0, "PBEsol": 836.0}, {"member": "OiPr (monomer)", "note": "Here it's the highest heavy-atom stretch of OH on Hf and Si.", "r²SCAN+rVV10": 868.0, "rev-vdW-DF2": 841.0, "PBEsol": 858.0}], "agreement": {"margin": 10.0, "all methods": {"on_each_member's_sign": {"agree": 8, "disagree": 0}, "on_each_pair's_order": {"agree": 21, "disagree": 0, "too_close_to_tell": 7}}, "rev-vdW-DF2 against r²SCAN+rVV10": {"on_each_member's_sign": {"agree": 8, "disagree": 0}, "on_each_pair's_order": {"agree": 21, "disagree": 0, "too_close_to_tell": 7}, "mean_difference": -30.6, "mean_absolute_difference_as_percent_of_the_mean_size": 3.6, "mean_absolute_difference_in_changes_between_members_as_percent_of_their_mean_size": 9.3}, "PBEsol against r²SCAN+rVV10": {"on_each_member's_sign": {"agree": 6, "disagree": 0}, "on_each_pair's_order": {"agree": 13, "disagree": 0, "too_close_to_tell": 2}, "mean_difference": -18.2, "mean_absolute_difference_as_percent_of_the_mean_size": 2.1, "mean_absolute_difference_in_changes_between_members_as_percent_of_their_mean_size": 15.8}}}, {"quantity": "the harmonic wavenumber of the highest heavy-atom stretch of OH on A, after the step, in cm⁻¹", "methods_and_checks": ["Plane-wave PAW DFT on slabs in VASP 6.6.1, with each method's force constants at its own minimum, for the atoms around the named group alone. In the quantity's name, M stands for an added group's central atom, A for one of the face's own atoms other than C, N, O or a chalcogen, and Hal for a halogen. A mean is over r²SCAN+rVV10's modes of that motion, by our code's assignment, whatever their phase or intensity, so neither it nor a highest mode need be where a member's band peaks. The other methods' modes are matched to those. Anharmonicity, which these values lack, lowers a stretch of H by about 4%, or more if it's hydrogen-bonded. Against 27 measured bands of groups on oxides and nitrides, mostly as powders or films, r²SCAN+rVV10's wavenumbers (with anharmonicity for stretches of H, and otherwise harmonic) are a median 1.5% off, or 27 cm⁻¹, with 11 too high. 25 are within 6%, and the worst is 9% off. Of 24 differences of 20 cm⁻¹ or more between like bands, 19 have the right sign, and their median error is 60%. 2 more measured bands couldn't be matched with a calculated one. 1 hadn't finished, and couldn't turn the verdict. That missed our marks, which were a median of 2.5%, nine in ten within 6%, four signs in five, and differences to 50%."], "members": [{"member": "Br", "note": "Here it's the highest heavy-atom stretch of OH on Si.", "r²SCAN+rVV10": 988.0, "rev-vdW-DF2": 961.0, "PBEsol": 974.0}, {"member": "Cl", "note": "Here it's the highest heavy-atom stretch of OH on Si.", "r²SCAN+rVV10": 988.0, "rev-vdW-DF2": 961.0, "PBEsol": 975.0}, {"member": "I", "note": "Here it's the highest heavy-atom stretch of OH on Si.", "r²SCAN+rVV10": 987.0, "rev-vdW-DF2": 960.0, "PBEsol": 973.0, "HSE06-D3(BJ)": 992.0}, {"member": "NEt₂", "note": "Here it's the highest heavy-atom stretch of OH on Si.", "r²SCAN+rVV10": 978.0, "rev-vdW-DF2": 945.0, "PBEsol": 970.0}, {"member": "OEt (monomer)", "note": "Here it's the highest heavy-atom stretch of OH on Si.", "r²SCAN+rVV10": 970.0, "rev-vdW-DF2": 938.0, "PBEsol": 954.0}], "agreement": {"margin": 10.0, "all methods": {"on_each_member's_sign": {"agree": 5, "disagree": 0}, "on_each_pair's_order": {"agree": 3, "disagree": 0, "too_close_to_tell": 7}}, "rev-vdW-DF2 against r²SCAN+rVV10": {"on_each_member's_sign": {"agree": 5, "disagree": 0}, "on_each_pair's_order": {"agree": 3, "disagree": 0, "too_close_to_tell": 7}, "mean_difference": -29.2, "mean_absolute_difference_as_percent_of_the_mean_size": 3.0, "mean_absolute_difference_in_changes_between_members_as_percent_of_their_mean_size": null}, "PBEsol against r²SCAN+rVV10": {"on_each_member's_sign": {"agree": 5, "disagree": 0}, "on_each_pair's_order": {"agree": 3, "disagree": 0, "too_close_to_tell": 7}, "mean_difference": -13.0, "mean_absolute_difference_as_percent_of_the_mean_size": 1.3, "mean_absolute_difference_in_changes_between_members_as_percent_of_their_mean_size": null}}}, {"quantity": "the harmonic wavenumber of the mean O–H stretch of hydrogen-bonded OH on A, after the step, in cm⁻¹", "methods_and_checks": ["Plane-wave PAW DFT on slabs in VASP 6.6.1, with each method's force constants at its own minimum, for the atoms around the named group alone. In the quantity's name, M stands for an added group's central atom, A for one of the face's own atoms other than C, N, O or a chalcogen, and Hal for a halogen. A mean is over r²SCAN+rVV10's modes of that motion, by our code's assignment, whatever their phase or intensity, so neither it nor a highest mode need be where a member's band peaks. The other methods' modes are matched to those. Anharmonicity, which these values lack, lowers a stretch of H by about 4%, or more if it's hydrogen-bonded. Against 27 measured bands of groups on oxides and nitrides, mostly as powders or films, r²SCAN+rVV10's wavenumbers (with anharmonicity for stretches of H, and otherwise harmonic) are a median 1.5% off, or 27 cm⁻¹, with 11 too high. 25 are within 6%, and the worst is 9% off. Of 24 differences of 20 cm⁻¹ or more between like bands, 19 have the right sign, and their median error is 60%. 2 more measured bands couldn't be matched with a calculated one. 1 hadn't finished, and couldn't turn the verdict. That missed our marks, which were a median of 2.5%, nine in ten within 6%, four signs in five, and differences to 50%."], "members": [{"member": "Cl", "note": "Here it's the mean O–H stretch of hydrogen-bonded OH on Si.", "r²SCAN+rVV10": 3634.0, "rev-vdW-DF2": 3487.0, "PBEsol": 3441.0}, {"member": "NEtMe", "note": "Here it's the mean O–H stretch of hydrogen-bonded OH on Si.", "r²SCAN+rVV10": 2641.0, "rev-vdW-DF2": 2272.0}, {"member": "NEt₂", "note": "Here it's the mean O–H stretch of hydrogen-bonded OH on Si.", "r²SCAN+rVV10": 2632.0, "rev-vdW-DF2": 2482.0, "PBEsol": 2027.0}, {"member": "OEt (monomer)", "note": "Here it's the mean O–H stretch of hydrogen-bonded OH on Si.", "r²SCAN+rVV10": 3079.0, "rev-vdW-DF2": 2936.0, "PBEsol": 2787.0}, {"member": "OMe (monomer)", "note": "Here it's the mean O–H stretch of hydrogen-bonded OH on Si. Its own record lists a doubt.", "r²SCAN+rVV10": 3331.0, "rev-vdW-DF2": 3199.0, "PBEsol": 3114.0}], "agreement": {"margin": 10.0, "all methods": {"on_each_member's_sign": {"agree": 5, "disagree": 0}, "on_each_pair's_order": {"agree": 9, "disagree": 0, "too_close_to_tell": 1}}, "rev-vdW-DF2 against r²SCAN+rVV10": {"on_each_member's_sign": {"agree": 5, "disagree": 0}, "on_each_pair's_order": {"agree": 9, "disagree": 0, "too_close_to_tell": 1}, "mean_difference": -188.0, "mean_absolute_difference_as_percent_of_the_mean_size": 6.1, "mean_absolute_difference_in_changes_between_members_as_percent_of_their_mean_size": 17.9}, "PBEsol against r²SCAN+rVV10": {"on_each_member's_sign": {"agree": 4, "disagree": 0}, "on_each_pair's_order": {"agree": 6, "disagree": 0}, "mean_difference": -327.0, "mean_absolute_difference_as_percent_of_the_mean_size": 10.3, "mean_absolute_difference_in_changes_between_members_as_percent_of_their_mean_size": 40.2}}}, {"quantity": "the harmonic wavenumber of the mean O–H stretch of OH on A and M, after the step, in cm⁻¹", "methods_and_checks": ["Plane-wave PAW DFT on slabs in VASP 6.6.1, with each method's force constants at its own minimum, for the atoms around the named group alone. In the quantity's name, M stands for an added group's central atom, A for one of the face's own atoms other than C, N, O or a chalcogen, and Hal for a halogen. A mean is over r²SCAN+rVV10's modes of that motion, by our code's assignment, whatever their phase or intensity, so neither it nor a highest mode need be where a member's band peaks. The other methods' modes are matched to those. Anharmonicity, which these values lack, lowers a stretch of H by about 4%, or more if it's hydrogen-bonded. Against 27 measured bands of groups on oxides and nitrides, mostly as powders or films, r²SCAN+rVV10's wavenumbers (with anharmonicity for stretches of H, and otherwise harmonic) are a median 1.5% off, or 27 cm⁻¹, with 11 too high. 25 are within 6%, and the worst is 9% off. Of 24 differences of 20 cm⁻¹ or more between like bands, 19 have the right sign, and their median error is 60%. 2 more measured bands couldn't be matched with a calculated one. 1 hadn't finished, and couldn't turn the verdict. That missed our marks, which were a median of 2.5%, nine in ten within 6%, four signs in five, and differences to 50%."], "members": [{"member": "NEtMe", "note": "Here it's the mean O–H stretch of OH on Hf and Si.", "r²SCAN+rVV10": 3737.0, "rev-vdW-DF2": 3609.0}, {"member": "NEt₂", "note": "Here it's the mean O–H stretch of OH on Hf and Si.", "r²SCAN+rVV10": 3689.0, "rev-vdW-DF2": 3566.0, "PBEsol": 3586.0}, {"member": "OEt (monomer)", "note": "Here it's the mean O–H stretch of OH on Hf and Si.", "r²SCAN+rVV10": 3681.0, "rev-vdW-DF2": 3558.0, "PBEsol": 3485.0}, {"member": "OMe (monomer)", "note": "Here it's the mean O–H stretch of OH on Hf and Si. Its own record lists a doubt.", "r²SCAN+rVV10": 3680.0, "rev-vdW-DF2": 3560.0, "PBEsol": 3464.0}, {"member": "OiPr (monomer)", "note": "Here it's the mean O–H stretch of OH on Hf and Si.", "r²SCAN+rVV10": 3704.0, "rev-vdW-DF2": 3584.0, "PBEsol": 3455.0}], "agreement": {"margin": 10.0, "all methods": {"on_each_member's_sign": {"agree": 5, "disagree": 0}, "on_each_pair's_order": {"agree": 4, "disagree": 2, "too_close_to_tell": 4}}, "rev-vdW-DF2 against r²SCAN+rVV10": {"on_each_member's_sign": {"agree": 5, "disagree": 0}, "on_each_pair's_order": {"agree": 7, "disagree": 0, "too_close_to_tell": 3}, "mean_difference": -123.0, "mean_absolute_difference_as_percent_of_the_mean_size": 3.3, "mean_absolute_difference_in_changes_between_members_as_percent_of_their_mean_size": 13.9}, "PBEsol against r²SCAN+rVV10": {"on_each_member's_sign": {"agree": 4, "disagree": 0}, "on_each_pair's_order": {"agree": 0, "disagree": 2, "too_close_to_tell": 4}, "mean_difference": -191.0, "mean_absolute_difference_as_percent_of_the_mean_size": 5.2, "mean_absolute_difference_in_changes_between_members_as_percent_of_their_mean_size": 572.5}}}, {"quantity": "the harmonic wavenumber of the mean C–H stretch of CH₃ on C, after the step, in cm⁻¹", "methods_and_checks": ["Plane-wave PAW DFT on slabs in VASP 6.6.1, with each method's force constants at its own minimum, for the atoms around the named group alone. In the quantity's name, M stands for an added group's central atom, A for one of the face's own atoms other than C, N, O or a chalcogen, and Hal for a halogen. A mean is over r²SCAN+rVV10's modes of that motion, by our code's assignment, whatever their phase or intensity, so neither it nor a highest mode need be where a member's band peaks. The other methods' modes are matched to those. Anharmonicity, which these values lack, lowers a stretch of H by about 4%, or more if it's hydrogen-bonded. Against 27 measured bands of groups on oxides and nitrides, mostly as powders or films, r²SCAN+rVV10's wavenumbers (with anharmonicity for stretches of H, and otherwise harmonic) are a median 1.5% off, or 27 cm⁻¹, with 11 too high. 25 are within 6%, and the worst is 9% off. Of 24 differences of 20 cm⁻¹ or more between like bands, 19 have the right sign, and their median error is 60%. 2 more measured bands couldn't be matched with a calculated one. 1 hadn't finished, and couldn't turn the verdict. That missed our marks, which were a median of 2.5%, nine in ten within 6%, four signs in five, and differences to 50%."], "members": [{"member": "NEtMe", "r²SCAN+rVV10": 3067.0, "rev-vdW-DF2": 2989.0}, {"member": "NEt₂", "r²SCAN+rVV10": 3068.0, "rev-vdW-DF2": 2986.0, "PBEsol": 3001.0}, {"member": "OEt (monomer)", "r²SCAN+rVV10": 3070.0, "rev-vdW-DF2": 2990.0, "PBEsol": 3009.0}, {"member": "OiPr (monomer)", "r²SCAN+rVV10": 3069.0, "rev-vdW-DF2": 2986.0, "PBEsol": 3003.0}], "agreement": {"margin": 10.0, "all methods": {"on_each_member's_sign": {"agree": 4, "disagree": 0}, "on_each_pair's_order": {"agree": 0, "disagree": 0, "too_close_to_tell": 6}}, "rev-vdW-DF2 against r²SCAN+rVV10": {"on_each_member's_sign": {"agree": 4, "disagree": 0}, "on_each_pair's_order": {"agree": 0, "disagree": 0, "too_close_to_tell": 6}, "mean_difference": -80.8, "mean_absolute_difference_as_percent_of_the_mean_size": 2.6, "mean_absolute_difference_in_changes_between_members_as_percent_of_their_mean_size": null}, "PBEsol against r²SCAN+rVV10": {"on_each_member's_sign": {"agree": 3, "disagree": 0}, "on_each_pair's_order": {"agree": 0, "disagree": 0, "too_close_to_tell": 3}, "mean_difference": -64.7, "mean_absolute_difference_as_percent_of_the_mean_size": 2.1, "mean_absolute_difference_in_changes_between_members_as_percent_of_their_mean_size": null}}}, {"quantity": "the harmonic wavenumber of the mean C–H stretch of CH₂ on C and N, after the step, in cm⁻¹", "methods_and_checks": ["Plane-wave PAW DFT on slabs in VASP 6.6.1, with each method's force constants at its own minimum, for the atoms around the named group alone. In the quantity's name, M stands for an added group's central atom, A for one of the face's own atoms other than C, N, O or a chalcogen, and Hal for a halogen. A mean is over r²SCAN+rVV10's modes of that motion, by our code's assignment, whatever their phase or intensity, so neither it nor a highest mode need be where a member's band peaks. The other methods' modes are matched to those. Anharmonicity, which these values lack, lowers a stretch of H by about 4%, or more if it's hydrogen-bonded. Against 27 measured bands of groups on oxides and nitrides, mostly as powders or films, r²SCAN+rVV10's wavenumbers (with anharmonicity for stretches of H, and otherwise harmonic) are a median 1.5% off, or 27 cm⁻¹, with 11 too high. 25 are within 6%, and the worst is 9% off. Of 24 differences of 20 cm⁻¹ or more between like bands, 19 have the right sign, and their median error is 60%. 2 more measured bands couldn't be matched with a calculated one. 1 hadn't finished, and couldn't turn the verdict. That missed our marks, which were a median of 2.5%, nine in ten within 6%, four signs in five, and differences to 50%."], "members": [{"member": "NEtMe", "r²SCAN+rVV10": 2965.0, "rev-vdW-DF2": 2880.0}, {"member": "NEt₂", "r²SCAN+rVV10": 2989.0, "rev-vdW-DF2": 2905.0, "PBEsol": 2915.0}], "agreement": {"margin": 10.0, "all methods": {"on_each_member's_sign": {"agree": 2, "disagree": 0}, "on_each_pair's_order": {"agree": 1, "disagree": 0}}, "rev-vdW-DF2 against r²SCAN+rVV10": {"on_each_member's_sign": {"agree": 2, "disagree": 0}, "on_each_pair's_order": {"agree": 1, "disagree": 0}, "mean_difference": -84.5, "mean_absolute_difference_as_percent_of_the_mean_size": 2.8, "mean_absolute_difference_in_changes_between_members_as_percent_of_their_mean_size": 4.2}}}, {"quantity": "the harmonic wavenumber of the mean umbrella of CH₃ on C, after the step, in cm⁻¹", "methods_and_checks": ["Plane-wave PAW DFT on slabs in VASP 6.6.1, with each method's force constants at its own minimum, for the atoms around the named group alone. In the quantity's name, M stands for an added group's central atom, A for one of the face's own atoms other than C, N, O or a chalcogen, and Hal for a halogen. A mean is over r²SCAN+rVV10's modes of that motion, by our code's assignment, whatever their phase or intensity, so neither it nor a highest mode need be where a member's band peaks. The other methods' modes are matched to those. Anharmonicity, which these values lack, lowers a stretch of H by about 4%, or more if it's hydrogen-bonded. Against 27 measured bands of groups on oxides and nitrides, mostly as powders or films, r²SCAN+rVV10's wavenumbers (with anharmonicity for stretches of H, and otherwise harmonic) are a median 1.5% off, or 27 cm⁻¹, with 11 too high. 25 are within 6%, and the worst is 9% off. Of 24 differences of 20 cm⁻¹ or more between like bands, 19 have the right sign, and their median error is 60%. 2 more measured bands couldn't be matched with a calculated one. 1 hadn't finished, and couldn't turn the verdict. That missed our marks, which were a median of 2.5%, nine in ten within 6%, four signs in five, and differences to 50%."], "members": [{"member": "NEtMe", "r²SCAN+rVV10": 1381.0, "rev-vdW-DF2": 1346.0}, {"member": "NEt₂", "r²SCAN+rVV10": 1381.0, "rev-vdW-DF2": 1345.0, "PBEsol": 1324.0}, {"member": "OEt (monomer)", "r²SCAN+rVV10": 1383.0, "rev-vdW-DF2": 1347.0, "PBEsol": 1327.0}, {"member": "OiPr (monomer)", "r²SCAN+rVV10": 1386.0, "rev-vdW-DF2": 1351.0, "PBEsol": 1329.0}], "agreement": {"margin": 10.0, "all methods": {"on_each_member's_sign": {"agree": 4, "disagree": 0}, "on_each_pair's_order": {"agree": 0, "disagree": 0, "too_close_to_tell": 6}}, "rev-vdW-DF2 against r²SCAN+rVV10": {"on_each_member's_sign": {"agree": 4, "disagree": 0}, "on_each_pair's_order": {"agree": 0, "disagree": 0, "too_close_to_tell": 6}, "mean_difference": -35.5, "mean_absolute_difference_as_percent_of_the_mean_size": 2.6, "mean_absolute_difference_in_changes_between_members_as_percent_of_their_mean_size": null}, "PBEsol against r²SCAN+rVV10": {"on_each_member's_sign": {"agree": 3, "disagree": 0}, "on_each_pair's_order": {"agree": 0, "disagree": 0, "too_close_to_tell": 3}, "mean_difference": -56.7, "mean_absolute_difference_as_percent_of_the_mean_size": 4.1, "mean_absolute_difference_in_changes_between_members_as_percent_of_their_mean_size": null}}}, {"quantity": "the harmonic wavenumber of the mean O–H stretch of OH on A, after the step, in cm⁻¹", "methods_and_checks": ["Plane-wave PAW DFT on slabs in VASP 6.6.1, with each method's force constants at its own minimum, for the atoms around the named group alone. In the quantity's name, M stands for an added group's central atom, A for one of the face's own atoms other than C, N, O or a chalcogen, and Hal for a halogen. A mean is over r²SCAN+rVV10's modes of that motion, by our code's assignment, whatever their phase or intensity, so neither it nor a highest mode need be where a member's band peaks. The other methods' modes are matched to those. Anharmonicity, which these values lack, lowers a stretch of H by about 4%, or more if it's hydrogen-bonded. Against 27 measured bands of groups on oxides and nitrides, mostly as powders or films, r²SCAN+rVV10's wavenumbers (with anharmonicity for stretches of H, and otherwise harmonic) are a median 1.5% off, or 27 cm⁻¹, with 11 too high. 25 are within 6%, and the worst is 9% off. Of 24 differences of 20 cm⁻¹ or more between like bands, 19 have the right sign, and their median error is 60%. 2 more measured bands couldn't be matched with a calculated one. 1 hadn't finished, and couldn't turn the verdict. That missed our marks, which were a median of 2.5%, nine in ten within 6%, four signs in five, and differences to 50%."], "members": [{"member": "OMe (monomer)", "note": "Here it's the mean O–H stretch of OH on Si. Its own record lists a doubt.", "r²SCAN+rVV10": 3807.0, "rev-vdW-DF2": 3670.0, "PBEsol": 3705.0}, {"member": "OiPr (monomer)", "note": "Here it's the mean O–H stretch of OH on Si.", "r²SCAN+rVV10": 3812.0, "rev-vdW-DF2": 3672.0, "PBEsol": 3640.0}], "agreement": {"margin": 10.0, "all methods": {"on_each_member's_sign": {"agree": 2, "disagree": 0}, "on_each_pair's_order": {"agree": 0, "disagree": 0, "too_close_to_tell": 1}}, "rev-vdW-DF2 against r²SCAN+rVV10": {"on_each_member's_sign": {"agree": 2, "disagree": 0}, "on_each_pair's_order": {"agree": 0, "disagree": 0, "too_close_to_tell": 1}, "mean_difference": -138.0, "mean_absolute_difference_as_percent_of_the_mean_size": 3.6, "mean_absolute_difference_in_changes_between_members_as_percent_of_their_mean_size": null}, "PBEsol against r²SCAN+rVV10": {"on_each_member's_sign": {"agree": 2, "disagree": 0}, "on_each_pair's_order": {"agree": 0, "disagree": 0, "too_close_to_tell": 1}, "mean_difference": -137.0, "mean_absolute_difference_as_percent_of_the_mean_size": 3.6, "mean_absolute_difference_in_changes_between_members_as_percent_of_their_mean_size": null}}}]}